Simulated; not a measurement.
{"formula": "Na2In2GeS6", "space_group": "Cc", "property": "the band gap as a Kohn–Sham gap plus an explicit derivative discontinuity", "method": {"name": "the GLLB-SC potential, starting from the crystal as relaxed in r²SCAN+rVV10", "program": "GPAW 26.7.0", "run_in": "GLLB-SC", "in_general": "Kuisma and colleagues' potential (2010) models exact exchange, and jumps when an electron is added. It runs self-consistently on the ground state's structure, in any antiferromagnetic order, without spin–orbit coupling. Against measured gaps (Tran and Blaha's list, 2017), at measured cells, ours err by 0.35 eV without bias for 29 common s–p semiconductors. They average 0.8 eV too high for 19 wide-gap insulators, and 0.9 too low for four copper(I) compounds. GPAW gives the levels and the discontinuity, and our own scripts find the band edges. Any check in JDFTx uses pseudopotentials from an atomic solver of our own, since it can't read GPAW's files."}, "structure": {"cell": {"a": 12.164, "b": 7.771, "c": 12.294, "beta": 109.05}, "sites": [["Na", "4a", 0, 0.0754, 0], ["Na", "4a", 0.2203, 0.3023, 0.6684], ["In", "4a", 0.0396, 0.4184, 0.3131], ["In", "4a", 0.3543, 0.0649, 0.0073], ["Ge", "4a", 0.2927, 0.2241, 0.2538], ["S", "4a", 0.02, 0.2758, 0.4832], ["S", "4a", 0.2156, 0.0022, 0.8099], ["S", "4a", 0.2173, 0.2526, 0.0655], ["S", "4a", 0.251, 0.4558, 0.3399], ["S", "4a", 0.4169, 0.1965, 0.626], ["S", "4a", 0.4843, 0.2294, 0.3021]], "relaxed_in": "r²SCAN+rVV10", "starting_structure": "a measured one from the Crystallography Open Database"}, "values": {"band_gap_in_GLLB-SC_in_eV": 4.13, "excess_of_the_least_direct_gap_over_the_band_gap_in_GLLB-SC_in_eV": 0}, "notes_on_the_results": {"notes": ["Band gap in GLLB-SC, by GPAW, on the structure that r²SCAN+rVV10 gave: 4.13 eV, direct, at Γ.", "The Kohn–Sham levels lie 2.90 eV apart, and the derivative discontinuity raises the empty ones by 1.23 eV.", "Band gap in r²SCAN+rVV10 itself, by our DFT code in the ground state: 2.71 eV, direct, at Γ."]}, "run_times": {"this_calculation": ["GPAW, GLLB-SC ground state and band-edge search (22 atoms, 24 k-points): 9.8 min on 16 vCPUs (AMD EPYC)."]}}